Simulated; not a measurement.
{"material": "Ir(001) on Al₂O₃(11−20) (corundum structure)", "family": "metal films on oxides and halides", "design": {"metal": "Ir(001)", "substrate": "Al2O3(11-20)"}, "interface": "Ir(001) on Al₂O₃(11−20) (corundum structure)", "metal_structure": "fcc", "model": "A clean film on a clean face, at 0 K. It is strained to a common cell with at least six of its atoms to a layer, and never to a smaller one or a multiple of that, even where the two lattices match, so it usually meets the face at many different sites. The work of adhesion is the work to part them, or twice the metal's surface energy if that is less. The contact angle follows from it by the Young–Dupré equation.", "method": "r²SCAN+rVV10 with PAW at 450 eV, in the DFT code. The learned potential PET-MAD searched for the face's reconstruction and the film's placing, and DFT relaxed the lowest that it found, with the ceramic's lower half held and the film's outer layers rigid. There is no dipole correction. Each material's crystal and surface energy, and an insulator's band edges, were calculated once beforehand, and aren't among this design's timed runs.", "check_against_measurements": {"summary": "The work of adhesion was compared with published wetting, mostly read at second hand (Harding 1970, Ogino 1973, Li 1992, Gladkikh 2015, and others). Nearly all is of liquid drops, whose works were divided by 0.78, the median ratio of the liquids' measured tensions to the calculated surface energies. On 46 pairs, changes were 0.73 J/m² off, against 0.84 for predicting none, but changes of substrate alone were no better than predicting none, and Fe, Co and Ni on silica came out about 1 J/m² too low. So the least change is supported only for a change of metal. A single contact angle, fitted to all pairs, does better, at 0.60. Pairs that reacted in the laboratory were left out, though some are allowed here, such as Ti on MgO. The angle was not scored, and the height and the barrier are unchecked. Three pairs that were found later, on Y₂O₃ and BaTiO₃, were missed by 0.4 to 0.6 J/m², and leave those figures nearly as they are. Only 16 of the listed crystals were compared, so the rest are unchecked, as are films of Sb, Bi and compounds.", "properties": {"work of adhesion": {"bar": "missed, with an error in a change of 0.73 J/m² where at most 0.45 was allowed, and 73% of signs right where 80% were needed", "least_change_taken_as_resolved": "0.8 J/m²"}}, "failed": {"a work of adhesion's change between two substrates": "an error in a change of 0.68 J/m², against a bar of 0.45 and 0.60 for predicting no change"}}, "known_limit": "The work to part is the strained film's, while the metal's surface energy is the unstrained one. The contact angle, the cap on the work of adhesion and any interface energy therefore mix the two, and may be biased where the strain changes the film's area by over 5%, as it does in this cell. The size of that bias wasn't calculated.", "work_of_adhesion_J_per_m2": 1.96, "work_to_part_J_per_m2": 1.96, "work_to_part_before_sides_relax_J_per_m2": 2.93, "work_to_part_by_PET_MAD_J_per_m2": 1.18, "given_back_as_sides_relax_J_per_m2": {"film": 0.05, "ceramic": 0.92}, "contact_angle_degrees": 117, "metal_surface_energy_J_per_m2": 3.55, "ceramic_surface_energy_mean_of_both_faces_J_per_m2": 2.51, "first_layer_above_highest_ceramic_atom_angstrom": 1.93, "first_layer_to_nearest_ceramic_atom": {"Ir–O": {"least_angstrom": 2.04, "mean_angstrom": 2.41, "film_atoms": 9, "film_atoms_near_the_least": 6, "near_means_within_angstrom": 0.35}, "Ir–Al": {"least_angstrom": 2.71, "mean_angstrom": 3.0, "film_atoms": 9, "film_atoms_near_the_least": 3, "near_means_within_angstrom": 0.35}}, "in_the_top_angstrom_of_a_cell_of_the_bare_face": "3 O and 4 Al", "area_angstrom2": 71.2, "film_principal_strains": [0.0631, 0.0119], "angle_as_laid_between_film_shortest_in_plane_bond_and_face_shortest_repeat_degrees": 32.4, "k_mesh": [3, 3, 1], "electron_barrier_with_HSE06_edges_eV": 3.77, "ceramic_HSE06_gap_on_its_mesh_eV": 8.16, "barrier_range_over_the_middle_atoms_eV": 0.32, "barrier_definition": "The bulk's HSE06 conduction edge, lined up on the electrostatic potential at the slab's middle atoms, less the slab's r²SCAN+rVV10 Fermi level. The range is the span of those atoms' line-ups. That span is between single sites of a thin, relaxed slab, and isn't the mean's error. In 173 test designs the innermost atoms alone moved the mean by at most about 0.25 eV.", "bulk_HSE06_and_r2SCAN_edges_seconds_on_16_CPUs": 27, "structure_relaxed_by_PET_MAD": {"cell_angstrom": [[-6.465, 5.094, 0.0], [-7.506, -5.094, 0.0], [0.0, 0.0, 27.424]], "elements": ["O", "O", "O", "O", "O", "O", "Al", "Al", "Al", "Al", "Al", "Al", "Al", "Al", "O", "O", "O", "O", "O", "O", "O", "O", "O", "O", "O", "O", "Al", "Al", "Al", "Al", "Al", "Al", "Al", "Al", "O", "O", "O", "O", "O", "O", "O", "O", "O", "O", "O", "O", "Al", "Al", "Al", "Al", "Al", "Al", "Al", "Al", "O", "O", "O", "O", "O", "O", "O", "O", "O", "O", "O", "O", "Al", "Al", "Al", "Al", "Al", "Al", "Al", "Al", "O", "O", "O", "O", "O", "O", "Ir", "Ir", "Ir", "Ir", "Ir", "Ir", "Ir", "Ir", "Ir", "Ir", "Ir", "Ir", "Ir", "Ir", "Ir", "Ir", "Ir", "Ir", "Ir", "Ir", "Ir", "Ir", "Ir", "Ir", "Ir", "Ir", "Ir", "Ir", "Ir", "Ir", "Ir", "Ir", "Ir", "Ir", "Ir", "Ir"], "positions_angstrom": [[-1.748, -0.003, 5.5], [-8.734, -0.003, 5.5], [-4.003, 1.808, 5.752], [-10.989, 1.808, 5.752], [-5.955, 3.285, 5.753], [-6.476, -1.809, 5.753], [-2.392, 1.327, 6.387], [-9.378, 1.327, 6.387], [-8.089, -1.332, 6.388], [-7.568, 3.762, 6.388], [-11.724, -1.608, 6.476], [-4.738, -1.608, 6.476], [-5.741, 1.606, 6.475], [-6.262, -3.488, 6.475], [-8.024, -3.317, 7.044], [-7.503, 1.777, 7.044], [-9.964, -1.778, 7.046], [-2.978, -1.778, 7.046], [-5.24, -0.0, 7.277], [-12.226, -0.0, 7.277], [-4.98, 2.546, 7.971], [-5.5, -2.548, 7.971], [-7.736, -0.761, 8.097], [-7.215, 4.333, 8.097], [-2.744, 0.761, 8.097], [-9.729, 0.761, 8.097], [-5.553, 4.073, 8.82], [-6.073, -1.021, 8.82], [-4.406, 1.021, 8.821], [-11.392, 1.021, 8.821], [-8.446, -4.03, 8.76], [-7.925, 1.064, 8.76], [-9.541, -1.064, 8.76], [-2.555, -1.064, 8.76], [-6.23, 0.78, 9.521], [-6.75, -4.314, 9.521], [-11.235, -0.78, 9.521], [-4.249, -0.78, 9.521], [-8.993, -2.547, 9.713], [-8.472, 2.547, 9.713], [-1.747, 0.0, 10.306], [-8.732, 0.0, 10.278], [-4.003, 1.758, 10.515], [-10.961, 1.788, 10.464], [-5.955, 3.336, 10.515], [-6.503, -1.79, 10.462], [-2.334, 1.483, 11.231], [-9.276, 1.511, 11.158], [-8.188, -1.51, 11.158], [-7.626, 3.613, 11.231], [-11.705, -1.482, 11.225], [-4.665, -1.517, 11.144], [-5.762, 1.483, 11.221], [-6.336, -3.577, 11.145], [-8.01, -3.327, 11.899], [-7.465, 1.791, 11.89], [-9.999, -1.788, 11.89], [-2.99, -1.765, 11.899], [-5.284, -0.059, 12.007], [-12.183, 0.059, 12.014], [-4.977, 2.55, 12.853], [-5.5, -2.545, 12.715], [-7.772, -0.768, 12.892], [-7.236, 4.32, 13.007], [-2.722, 0.78, 13.01], [-9.69, 0.771, 12.892], [-5.591, 3.888, 14.062], [-5.977, -0.937, 13.442], [-4.364, 1.216, 14.071], [-11.485, 0.945, 13.445], [-8.377, -4.015, 13.556], [-7.913, 1.125, 13.502], [-9.55, -1.118, 13.499], [-2.624, -1.072, 13.555], [-6.318, 0.685, 14.254], [-6.71, -4.339, 14.266], [-11.145, -0.676, 14.256], [-4.291, -0.747, 14.263], [-8.932, -2.529, 14.377], [-8.534, 2.536, 14.376], [-8.942, 1.967, 16.321], [-11.098, 3.656, 16.293], [-12.833, 1.446, 16.291], [-14.633, -0.835, 16.4], [-13.253, 5.357, 16.301], [-14.988, 3.135, 16.32], [-16.805, 0.84, 16.401], [-10.674, -0.254, 16.3], [-18.953, 2.552, 16.335], [-6.959, 2.235, 18.156], [-9.123, 3.959, 18.163], [-10.876, 1.724, 18.104], [-12.658, -0.539, 18.167], [-11.272, 5.643, 18.167], [-13.051, 3.378, 18.103], [-14.808, 1.141, 18.163], [-15.196, 5.098, 18.1], [-16.973, 2.866, 18.156], [-8.918, 1.986, 20.007], [-11.073, 3.684, 20.007], [-12.857, 1.42, 20.007], [-14.641, -0.844, 20.007], [-13.228, 5.382, 20.007], [-15.012, 3.118, 20.007], [-16.796, 0.854, 20.007], [-10.702, -0.278, 20.007], [-18.951, 2.552, 20.007], [-6.949, 2.27, 21.924], [-9.104, 3.968, 21.924], [-10.888, 1.704, 21.924], [-12.672, -0.56, 21.924], [-11.259, 5.666, 21.924], [-13.043, 3.402, 21.924], [-14.827, 1.138, 21.924], [-15.198, 5.1, 21.924], [-16.982, 2.836, 21.924]]}, "structure_relaxed_by_DFT": {"cell_angstrom": [[-6.465, 5.094, 0.0], [-7.506, -5.094, 0.0], [0.0, 0.0, 27.424]], "elements": ["O", "O", "O", "O", "O", "O", "Al", "Al", "Al", "Al", "Al", "Al", "Al", "Al", "O", "O", "O", "O", "O", "O", "O", "O", "O", "O", "O", "O", "Al", "Al", "Al", "Al", "Al", "Al", "Al", "Al", "O", "O", "O", "O", "O", "O", "O", "O", "O", "O", "O", "O", "Al", "Al", "Al", "Al", "Al", "Al", "Al", "Al", "O", "O", "O", "O", "O", "O", "O", "O", "O", "O", "O", "O", "Al", "Al", "Al", "Al", "Al", "Al", "Al", "Al", "O", "O", "O", "O", "O", "O", "Ir", "Ir", "Ir", "Ir", "Ir", "Ir", "Ir", "Ir", "Ir", "Ir", "Ir", "Ir", "Ir", "Ir", "Ir", "Ir", "Ir", "Ir", "Ir", "Ir", "Ir", "Ir", "Ir", "Ir", "Ir", "Ir", "Ir", "Ir", "Ir", "Ir", "Ir", "Ir", "Ir", "Ir", "Ir", "Ir"], "positions_angstrom": [[-1.748, -0.003, 5.5], [-8.734, -0.003, 5.5], [-4.003, 1.808, 5.752], [-10.989, 1.808, 5.752], [-5.955, 3.285, 5.753], [-6.476, -1.809, 5.753], [-2.392, 1.327, 6.387], [-9.378, 1.327, 6.387], [-8.089, -1.332, 6.388], [-7.568, 3.762, 6.388], [-11.724, -1.608, 6.476], [-4.738, -1.608, 6.476], [-5.741, 1.606, 6.475], [-6.262, -3.488, 6.475], [-8.024, -3.317, 7.044], [-7.503, 1.777, 7.044], [-9.964, -1.778, 7.046], [-2.978, -1.778, 7.046], [-5.24, -0.0, 7.277], [-12.226, -0.0, 7.277], [-4.98, 2.546, 7.971], [-5.5, -2.548, 7.971], [-7.736, -0.761, 8.097], [-7.215, 4.333, 8.097], [-2.744, 0.761, 8.097], [-9.729, 0.761, 8.097], [-5.553, 4.073, 8.82], [-6.073, -1.021, 8.82], [-4.406, 1.021, 8.821], [-11.392, 1.021, 8.821], [-8.446, -4.03, 8.76], [-7.925, 1.064, 8.76], [-9.541, -1.064, 8.76], [-2.555, -1.064, 8.76], [-6.23, 0.78, 9.521], [-6.75, -4.314, 9.521], [-11.235, -0.78, 9.521], [-4.249, -0.78, 9.521], [-8.993, -2.547, 9.713], [-8.472, 2.547, 9.713], [-1.746, 0.0, 10.293], [-8.732, 0.0, 10.27], [-3.999, 1.759, 10.499], [-10.96, 1.788, 10.454], [-5.959, 3.335, 10.499], [-6.505, -1.788, 10.454], [-2.33, 1.482, 11.228], [-9.275, 1.513, 11.156], [-8.19, -1.513, 11.156], [-7.629, 3.612, 11.228], [-11.705, -1.486, 11.217], [-4.663, -1.517, 11.147], [-5.76, 1.486, 11.216], [-6.337, -3.577, 11.147], [-8.012, -3.33, 11.89], [-7.464, 1.789, 11.875], [-10.0, -1.789, 11.875], [-2.987, -1.764, 11.89], [-5.278, -0.054, 12.004], [-12.186, 0.054, 12.003], [-4.979, 2.548, 12.8], [-5.5, -2.547, 12.679], [-7.773, -0.766, 12.868], [-7.229, 4.318, 12.975], [-2.729, 0.776, 12.974], [-9.692, 0.766, 12.867], [-5.582, 3.889, 14.017], [-5.986, -0.948, 13.428], [-4.376, 1.206, 14.016], [-11.478, 0.948, 13.427], [-8.383, -4.035, 13.551], [-7.912, 1.114, 13.481], [-9.552, -1.115, 13.481], [-2.617, -1.06, 13.55], [-6.308, 0.694, 14.215], [-6.702, -4.333, 14.227], [-11.156, -0.693, 14.215], [-4.297, -0.76, 14.227], [-8.934, -2.534, 14.336], [-8.533, 2.533, 14.336], [-8.946, 1.96, 16.246], [-11.096, 3.648, 16.219], [-12.836, 1.449, 16.219], [-14.639, -0.827, 16.349], [-13.252, 5.358, 16.232], [-14.986, 3.138, 16.246], [-16.801, 0.83, 16.348], [-10.68, -0.261, 16.232], [-18.952, 2.548, 16.293], [-6.987, 2.215, 18.047], [-9.145, 3.922, 18.067], [-10.889, 1.706, 18.007], [-12.64, -0.516, 18.057], [-11.292, 5.612, 18.058], [-13.043, 3.39, 18.007], [-14.788, 1.175, 18.067], [-15.199, 5.095, 18.008], [-16.946, 2.881, 18.046], [-8.919, 1.982, 19.912], [-11.074, 3.68, 19.912], [-12.858, 1.416, 19.912], [-14.642, -0.848, 19.912], [-13.229, 5.378, 19.912], [-15.013, 3.114, 19.912], [-16.797, 0.85, 19.912], [-10.703, -0.282, 19.912], [-18.952, 2.548, 19.912], [-6.95, 2.265, 21.829], [-9.105, 3.963, 21.829], [-10.889, 1.699, 21.829], [-12.672, -0.565, 21.829], [-11.26, 5.661, 21.829], [-13.044, 3.397, 21.829], [-14.828, 1.133, 21.829], [-15.199, 5.095, 21.829], [-16.983, 2.831, 21.829]]}, "run_times": ["search of a film's placings with PET-MAD (116 atoms): 96 s on 16 vCPUs (AMD EPYC).", "r²SCAN+rVV10 relaxation of a slab, 5 runs (36 to 116 atoms): 48 to 219 s each on 16 vCPUs (AMD EPYC).", "r²SCAN+rVV10 levels of a slab (116 atoms): 60 s on 16 vCPUs (AMD EPYC)."]}